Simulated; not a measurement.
{"formula": "Sr2Cu15Ga2", "space_group": "R-3m", "property": "optical response and colour of a metal", "method": {"name": "r²SCAN", "program": "dft", "known_error": "In our tests on 21 metals, its reflectance near 633 nm missed the measured one by 4 percentage points in the median, but by 19 to 28 in copper, TiN and AuAl₂, and in an earlier test by 38 in VN."}, "notes": ["The spectrum is that of independent particles, without local fields or spin–orbit coupling. The free electrons' damping isn't calculated, but taken as 0.1 eV. The transitions between bands are smeared by 0.1 eV, and their lifetimes, which would smooth peaks and dips, are left out.", "A reflectance is a flat surface's at normal incidence, and the colour is that of its mirror reflection in daylight. They and ε are means over polarisations. The film is free-standing and has that mean ε, and the sunlight is AM1.5G. The sphere is far smaller than the wavelength, and a value for a range is a mean over photon energy.", "r²SCAN puts the filled d bands of Cu too high, so any transitions from them begin too low, in a true metal by some tenths of an eV.", "The lowest plasmon is taken as the first energy at which ε₁ rises through zero with an ε₂ under 2, or under 5 if that zero is sharp. The strongest peak of energy loss can lie far higher. Over 8 eV ε₁ often grazes zero, so the plasmon can be many eV wide, and another zero could have counted. Its energy hasn't been tested against measurement."], "structure": {"cell": {"a": 8.675, "c": 12.613}, "sites": [["Sr", "6c", 0, 0, 0.3495], ["Cu", "9d", 0.5, 0, 0.5], ["Cu", "18f", 0.2924, 0, 0], ["Cu", "18h", 0.1623, 0.8377, 0.1772], ["Ga", "6c", 0, 0, 0.1001]], "relaxed_in": "r²SCAN", "starting_structure": "a calculated one from the Alexandria database"}, "values": {"unscreened_plasma_energy_of_free_electrons_eV": 4.66, "least_unscreened_plasma_energy_over_polarisations_eV": 4.43, "polarisation_of_plasmon_and_onset": "along c", "lowest_plasmon_eV": 10.31, "interband_onset_eV": null, "reflectance_percent": {"450 nm": 61, "550 nm": 67, "633 nm": 72, "650 nm": 73}, "permittivity_at_633_nm": {"ε1": -12, "ε2": 12}, "interband_ε2": {"0.5 eV": 150, "0.75 eV": 74, "1 eV": 43, "1.25 eV": 29, "1.5 eV": 18, "2 eV": 12, "3 eV": 7.9, "5 eV": 5.0}, "plasmonic_quality_−ε1/ε2_at_633_nm": 1.0, "colour_CIELAB": {"L*": 85, "a*": 1, "b*": 5, "C*": 5}, "sunlight_absorbed_by_an_opaque_piece_percent": 25, "daylight_through_a_10_nm_film_percent": 32, "width_of_hyperbolic_range_eV": 0.0, "absorption_of_a_small_sphere_in_water_um2_per_um3": {"400 to 700 nm": 21, "700 to 1350 nm": 2.7}, "mean_interband_ε2_from_800_to_2500_nm": 55}, "ground_state": {"method": "r²SCAN", "program": "dft", "energy_above_hull_meV_per_atom": 66, "magnetic_order": "none"}, "notes_on_the_results": {"notes": ["The free electrons' plasma energy is 4.66 eV (4.4 across c and 5.1 along c). The plasmon is given for light polarised along c, where the crystal conducts best. With the transitions between bands, the lowest plasmon lies at 10.31 eV, where that polarisation's ε₁ rises through zero and ε₂, with the free electrons' part, is 1.7.", "For light polarised along c, the ε₂ of the transitions between bands is already over 1 at 0.3 eV, the lowest energy that is looked at, so no onset is given. A clear window, in which it stays under 1 just above the plasmon, is looked for only where the plasmon lies under 5 eV.", "At 633 nm, depending on the polarisation, it reflects 70% across c and 75% along c, a contrast of 5 points.", "The absorption of a small sphere of it in water has no strong, clear peak between 0.5 and 5 eV, but rises to 89 μm² per μm³ by 5 eV. The sphere's plasmon needs ε₁ near −3.5 and a small ε₂."]}, "run_times": {"this_property": ["r²SCAN single point with independent-particle optics (19 atoms, 256 k-points, 261 bands, k·p interpolation between the k-points): 4.4 min on 4 vCPUs (Intel Xeon)."]}}